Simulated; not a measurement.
{"formula": "ScCo8", "space_group": "I4/mmm", "property": "Bader charges", "method": {"name": "r²SCAN, with Bader's analysis of the density", "program": "our DFT code", "known_error": "In our tests on over 100 crystals, our DFT code's and VASP's mean charges of an element differed by 0.01 e in the median, and by about 0.3 e at most, in perchlorates, where our DFT code's match a calculation with all the electrons."}, "notes": ["Sites are numbered by element in the order of the structure's list, and are given only where an element's atoms differ by 0.05 e or more.", "A Bader charge is not an oxidation state: in a salt it's usually smaller, and in an alloy it also counts how the atoms share the space.", "Our own script averages the atoms' charges, and gives any maximum of the density on a bond between two like atoms of a non-metal or metalloid to those atoms.", "Electrons between the atoms, as in an electride, count as an atom's unless the density has a maximum there.", "The remaining notes are on the crystal's structure and ground state.", "r²SCAN puts the magnetic metals Cr, Fe and Co too low in energy beside many of their compounds, so one that has been made can seem unstable, most of all where that element is among its competing phases.", "r²SCAN can give a metal moments that are too large, or that the real one lacks, and can choose the wrong order."], "structure": {"cell": {"a": 7.657, "c": 3.606}, "sites": [["Sc", "2a", 0, 0, 0], ["Co", "8h", 0.3206, 0.3206, 0], ["Co", "8i", 0.3453, 0, 0]], "relaxed_in": "r²SCAN", "starting_structure": "a calculated one from the Alexandria database"}, "values": {"mean_charges_e": {"Sc": 1.46, "Co": -0.18}, "charges_of_unlike_sites_e": {"Co1": -0.23, "Co2": -0.13}, "mean_basin_volumes_Å3": {"Sc": 9.5, "Co": 12.0}}, "ground_state": {"method": "r²SCAN", "program": "our DFT code", "energy_above_hull_meV_per_atom": 86, "magnetic_order": "ferromagnetic"}, "run_times": {"this_property": ["Our DFT code, r²SCAN single point with Bader charges (9 atoms, 1,029 k-points, spin-polarised): 21 s on 16 vCPUs (AMD EPYC)."]}}